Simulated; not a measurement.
{"material": "amorphous Si₇₉Ca₁₅Al₆ oxynitride with 23% N", "family": "silicate glasses and oxynitrides", "design": {"base": "Si", "second": "Ca", "second_percent": 15, "third": "Al", "third_percent": 6, "fourth": null, "fourth_percent": 0, "nitrogen": 23}, "nominal_atomic_percent": {"Al": 2.28, "Ca": 5.7, "N": 14.26, "O": 47.75, "Si": 30.01}, "method": "One cell of this glass, which learned potentials quenched from the melt and DFT then relaxed. One cell's values scatter about the glass's. Springs kept the hot anions from pairing. So fast a quench leaves more disorder than a real glass has, and the composition may really crystallise or unmix. VASP then calculated the cells in r²SCAN+rVV10 at one k-point, without spin. A cell counts as relaxed if no force is over 0.15 eV/Å. A learned potential proposes how the ions follow a strain or a field, and directions in which it slides are pinned. That can leave one cell's modulus a fifth too high. The moduli are Voigt's averages, an upper bound. Neighbours are counted within 1.32 times the cation's usual distance to its three nearest anions, and their means are over the cations. The mean bond length averages each kind of bond's median. The formation energy is from the elements' crystals and molecules, whose runs had their own cutoff and k-meshes, with no correction. The electrons' responses are plain r²SCAN's. The spectrum is of independent electrons on a finer mesh, with the empty bands raised by HSE06's shift. Tauc's line is fitted where α is 30,000 to 200,000 per cm, and no gap is given where it ends well below the cells' lowest transitions. The index is at 633 nm, from ε∞ in a finite field, with that spectrum's dispersion.", "check_against_measurements": {"summary": "Against measurements on dense films and bulk glasses of oxides and oxynitrides, this method's mean error, and its root-mean-square error in a change, were: density 1% low and 5% (45 cases); Young's modulus 18% low and 21% (29 cases); index 1% high and 3% (34 cases); dielectric constant κ 3% low and 37% (76 cases); Tauc gap 13% low and 23% (31 cases, and 1 with no value). Over amorphous materials of all sorts, they were 1% high and 2% for 50 bond lengths, and 1% high and 13% for 53 coordination numbers. No formation energy or thermal conductivity was compared.", "properties": {"density": {"bar": "met", "least_change_taken_as_resolved": "12%"}, "Young's modulus": {"bar": "missed, with an error in a change of 21% (23% among films), against a bar of 11% and 64% for predicting no change", "least_change_taken_as_resolved": "26%"}, "refractive index": {"bar": "missed, with an error in a change of 4.1% among films, against a bar of 3.5% and 19% for predicting no change", "least_change_taken_as_resolved": "7%"}, "dielectric constant κ": {"bar": "missed, with an error in a change of 37% (45% among films), against a bar of 15% and 90% for predicting no change", "least_change_taken_as_resolved": "57%"}, "Tauc gap": {"bar": "missed, with an error in a change of 23%, against a bar of 9% and 39% for predicting no change", "least_change_taken_as_resolved": "26%"}, "mean bond length": {"bar": "missed, with an error in a change of 2.7% among films, against a bar of 2% and 22% for predicting no change", "least_change_taken_as_resolved": "4%"}, "mean coordination number": {"bar": "missed, with an error in a change of 13% (15% among films), against a bar of 10% and 69% for predicting no change", "least_change_taken_as_resolved": "17%"}}}, "atoms_in_the_cell": {"Al": 3, "Ca": 5, "N": 15, "O": 47, "Si": 30}, "density_g_per_cm3": 2.607, "youngs_modulus_gpa": 90.996, "mean_coordination": 4.289, "mean_bond_length_angstrom": 1.835, "formation_energy_ev_per_atom": -2.523, "static_dielectric_constant": 6.492, "refractive_index": 1.648, "tauc_gap_ev": 5.648, "bulk_modulus_gpa": 67.209, "shear_modulus_gpa": 35.703, "electronic_dielectric_constant": 2.668, "hse06_gap_between_levels_at_gamma_ev": 4.33, "failures": [], "structure_from_the_learned_potential": {"cubic_cell_side_angstrom": 11.016, "positions_angstrom": {"Al": [[5.248, 3.821, 1.177], [7.552, 2.759, 10.398], [0.129, 8.893, 9.091]], "Ca": [[9.961, 6.372, 0.249], [10.693, 0.169, 7.025], [2.267, 5.316, 1.014], [4.238, 1.304, 6.057], [5.651, 4.956, 4.417]], "N": [[1.384, 10.304, 2.935], [5.054, 1.122, 2.402], [6.256, 10.727, 4.795], [4.551, 9.587, 2.835], [9.092, 1.829, 10.939], [10.941, 4.094, 0.083], [9.931, 10.405, 9.326], [3.794, 7.484, 10.44], [8.126, 4.307, 0.339], [5.089, 7.669, 4.811], [2.669, 8.111, 4.553], [3.565, 3.239, 1.793], [7.7, 8.337, 4.131], [3.42, 7.867, 7.444], [9.218, 3.461, 2.438]], "O": [[10.94, 10.776, 0.643], [7.918, 5.735, 4.895], [6.457, 8.837, 6.641], [5.038, 5.437, 0.541], [10.166, 5.813, 6.225], [3.842, 5.444, 8.577], [7.285, 5.913, 2.53], [6.102, 8.054, 0.818], [8.182, 4.183, 6.939], [9.731, 7.878, 9.549], [6.364, 3.727, 2.507], [6.997, 2.784, 8.784], [5.952, 10.686, 0.044], [10.931, 1.536, 3.692], [0.865, 3.805, 8.447], [0.098, 8.17, 4.043], [0.997, 10.503, 5.216], [8.278, 1.676, 4.239], [5.635, 4.221, 6.915], [8.286, 9.296, 0.282], [2.324, 3.296, 10.506], [1.046, 9.327, 7.663], [8.643, 0.109, 6.335], [8.04, 6.819, 7.377], [3.243, 3.275, 7.241], [3.861, 1.205, 10.897], [1.241, 8.093, 10.135], [9.498, 6.71, 2.758], [2.64, 1.47, 3.973], [1.339, 4.363, 6.006], [1.155, 1.764, 6.666], [0.77, 6.802, 1.673], [7.046, 10.339, 2.258], [7.48, 9.035, 8.88], [3.973, 7.039, 2.2], [5.787, 7.117, 8.591], [3.075, 9.786, 9.218], [3.347, 10.499, 6.67], [4.564, 2.99, 4.433], [0.532, 5.539, 3.928], [1.746, 1.306, 1.305], [6.669, 1.942, 6.295], [10.047, 3.563, 4.976], [6.007, 2.425, 0.238], [3.787, 5.695, 5.938], [2.496, 9.754, 0.675], [0.425, 1.605, 9.77]], "Si": [[7.768, 4.391, 2.025], [1.57, 3.199, 7.099], [5.251, 0.985, 0.683], [5.699, 10.705, 3.152], [3.684, 7.388, 5.805], [1.385, 10.715, 1.336], [2.845, 2.231, 0.597], [8.567, 5.66, 6.396], [6.427, 8.881, 5.017], [0.007, 4.813, 5.266], [0.063, 6.856, 3.102], [8.093, 6.87, 3.621], [6.923, 3.228, 7.273], [8.789, 9.214, 9.765], [0.763, 3.205, 9.94], [2.716, 9.469, 7.653], [6.958, 7.938, 7.836], [1.227, 0.628, 3.993], [9.606, 2.503, 3.825], [4.839, 7.042, 0.764], [1.345, 9.176, 4.226], [10.261, 0.658, 10.451], [6.8, 9.541, 0.893], [3.942, 2.22, 3.184], [4.186, 7.036, 8.777], [4.082, 8.193, 3.462], [2.661, 8.794, 10.426], [7.551, 0.76, 5.424], [9.567, 3.32, 0.718], [4.088, 4.66, 7.186]]}}, "structure_relaxed_by_dft": {"cubic_cell_side_angstrom": 10.994, "positions_angstrom": {"Al": [[5.238, 3.816, 1.172], [7.54, 2.76, 10.38], [0.122, 8.866, 9.061]], "Ca": [[9.933, 6.357, 0.24], [10.663, 0.171, 7.013], [2.24, 5.302, 1.008], [4.25, 1.291, 6.048], [5.621, 4.976, 4.395]], "N": [[1.378, 10.291, 2.94], [5.036, 1.12, 2.399], [6.234, 10.704, 4.791], [4.559, 9.554, 2.804], [9.075, 1.825, 10.919], [10.938, 4.08, 0.09], [9.896, 10.382, 9.299], [3.792, 7.479, 10.42], [8.121, 4.306, 0.341], [5.087, 7.653, 4.809], [2.662, 8.104, 4.544], [3.552, 3.239, 1.792], [7.697, 8.333, 4.139], [3.404, 7.849, 7.436], [9.201, 3.469, 2.441]], "O": [[10.921, 10.736, 0.631], [7.903, 5.714, 4.883], [6.428, 8.832, 6.65], [5.038, 5.423, 0.528], [10.162, 5.822, 6.203], [3.808, 5.415, 8.568], [7.248, 5.92, 2.529], [6.102, 8.029, 0.818], [8.186, 4.189, 6.952], [9.705, 7.854, 9.514], [6.349, 3.728, 2.51], [6.987, 2.764, 8.766], [5.957, 10.661, 0.047], [10.91, 1.549, 3.67], [0.86, 3.788, 8.413], [0.084, 8.149, 4.039], [0.973, 10.48, 5.216], [8.259, 1.676, 4.231], [5.631, 4.221, 6.906], [8.289, 9.261, 0.306], [2.333, 3.289, 10.468], [1.041, 9.309, 7.643], [8.62, 0.093, 6.322], [8.033, 6.828, 7.352], [3.243, 3.25, 7.219], [3.857, 1.198, 10.867], [1.237, 8.078, 10.109], [9.472, 6.68, 2.748], [2.638, 1.47, 3.976], [1.357, 4.358, 5.979], [1.145, 1.756, 6.607], [0.764, 6.807, 1.655], [7.049, 10.33, 2.265], [7.434, 8.998, 8.907], [3.967, 7.008, 2.203], [5.771, 7.056, 8.56], [3.066, 9.786, 9.2], [3.342, 10.467, 6.632], [4.55, 3.003, 4.432], [0.536, 5.518, 3.897], [1.733, 1.309, 1.295], [6.67, 1.952, 6.274], [10.026, 3.557, 4.982], [5.997, 2.425, 0.24], [3.784, 5.682, 5.925], [2.5, 9.731, 0.688], [0.43, 1.591, 9.742]], "Si": [[7.753, 4.398, 2.025], [1.573, 3.183, 7.068], [5.248, 0.981, 0.68], [5.689, 10.684, 3.145], [3.673, 7.377, 5.799], [1.382, 10.693, 1.339], [2.842, 2.226, 0.592], [8.561, 5.661, 6.384], [6.421, 8.864, 5.026], [0.018, 4.805, 5.248], [0.057, 6.843, 3.086], [8.07, 6.864, 3.618], [6.919, 3.231, 7.261], [8.765, 9.19, 9.756], [0.768, 3.194, 9.912], [2.708, 9.454, 7.637], [6.931, 7.917, 7.836], [1.217, 0.638, 4.004], [9.583, 2.508, 3.818], [4.829, 7.026, 0.763], [1.33, 9.16, 4.223], [10.235, 0.651, 10.425], [6.797, 9.516, 0.907], [3.933, 2.224, 3.182], [4.166, 7.007, 8.764], [4.077, 8.175, 3.458], [2.657, 8.785, 10.406], [7.532, 0.754, 5.408], [9.559, 3.314, 0.721], [4.079, 4.644, 7.173]]}}, "run_times": ["melt and quench on the learned potential PET-MAD-S 1.6 (with VASP's single points, to correct its pressure), 6 runs (100 to 103 atoms): 5,141 to 6,643 s each on 4 vCPUs (AMD EPYC, Intel Xeon).", "r²SCAN+rVV10 relaxation in VASP, 6 runs (100 to 103 atoms): 219 to 1,248 s each on 16 vCPUs (AMD EPYC, Intel Xeon).", "r²SCAN response to a field in VASP, 4 runs (100 atoms): 881 to 1,509 s each on 16 vCPUs (AMD EPYC, Intel Xeon).", "r²SCAN+rVV10 force constants in VASP, 4 runs (100 atoms): 496 to 517 s each on 16 vCPUs (AMD EPYC, Intel Xeon).", "r²SCAN+rVV10 elastic constants in VASP, 6 runs (100 to 103 atoms): 678 to 1,760 s each on 16 vCPUs (AMD EPYC, Intel Xeon).", "HSE06 levels in VASP, 4 runs (100 atoms): 138 to 227 s each on 16 vCPUs (AMD EPYC, Intel Xeon).", "r²SCAN optical spectrum in VASP, 4 runs (100 atoms): 546 to 770 s each on 16 vCPUs (AMD EPYC).", "r²SCAN response to a field in VASP (again, by damped steps, as the Born charges had missed their sum rule), 2 runs (100 atoms): 1,674 to 3,768 s each on 16 vCPUs (AMD EPYC)."]}